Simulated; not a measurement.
{"material": "amorphous Hf₅₁La₄₉ oxide", "nominal_atomic_percent": {"Hf": 18.51, "La": 17.79, "O": 63.7}, "how_its_cells_were_made": "The learned potential PET-MAD-S 1.6 cooled 6 melts of about 101 atoms (starting temperature 4400 to 4500 K) at 97 to 99 K/ps, with its pressure corrected to DFT's, to 45% of their starting temperature, and then to 300 K in a few ps. VASP, in r²SCAN+rVV10 without spin, then relaxed each glass's atoms and volume at 0 K. Springs kept the hot anions from pairing. So fast a quench leaves more disorder than a real glass has, and the composition may really crystallise or unmix.", "cells": 6, "density": {"method": "The volume that VASP's r²SCAN+rVV10 gave after the learned potential's quench.", "known_error": "It was 4% from the measured density (root mean square) in 45 oxide glasses and dense films.", "g_per_cm3": 7.75}, "thermal_conductivity": {"method": "Calculated by the harmonic theory of Allen and Feldman, in r²SCAN+rVV10 without spin, by our plane-wave PAW DFT code. That relaxed each cell's atoms again at its volume, to 0.003 eV/Å, and found its force constants by perturbation theory, at 500 eV and Γ. They were interpolated to 4×4×4 wavevectors, with the long-ranged forces of the Born charges. A mode's diffusivity sums its couplings to the others by the heat flux, and we gave that sum's delta function a Gaussian's standard deviation of 0.91 to 0.95 meV, which is four spacings of the lower half of the modes. The modes have Bose–Einstein statistics, and the structure is frozen at every temperature. Anharmonicity, the long free paths of sound waves, any electrons' heat and a film's interfaces are left out.", "known_error": "It usually reads low, and it failed its check on films. For about 55 bulk oxide glasses at room temperature, it gave a median 0.8 of the measured value, and 0.65 to 1.1 for eight in ten. About a quarter of those were measured as diffusivities, which we multiplied by our own heat capacities. For 19 oxide and nitride films the median was 0.8 too, but that range was 0.5 to 1.6, and it predicted the changes between one laboratory's films no better than assuming none. In–Zn and In–Ga–Zn oxides read 0.45 to 0.75, and no oxide of Hf or Zr could be checked. Other temperatures are nearly unchecked, and the cold values can be much lower still, as Si₃N₄'s was at 100 K.", "numerical_tests": "In tests on three to fourteen oxide cells each, other k-points, a higher cutoff or HSE06 moved the value at 300 K by under 2%. Twice the atoms moved Al₂O₃'s by 2%, and SiO₂'s by −1 ± 8%. VASP's force constants, with our own sum, agreed within 3% in two cells.", "cautions": ["Some of these results are doubtful; see the notes after them."], "at_300_k_w_per_m_k": 0.763, "its_standard_error_over_the_cells": 0.006, "by_cell_at_300_k_w_per_m_k": {"1": 0.762, "2": 0.784, "3": 0.768, "4": 0.748, "5": 0.766, "6": 0.749}, "thermal_diffusivity_at_300_k_mm2_per_s": 0.333, "by_temperature_w_per_m_k": {"100 K": 0.415, "150 K": 0.554, "200 K": 0.651, "250 K": 0.717, "300 K": 0.763, "400 K": 0.818, "500 K": 0.847, "600 K": 0.864}, "notes_on_the_results": {"cautions": ["In cell 1, some interpolated modes away from Γ are imaginary, and are left out."]}}, "minimum_thermal_conductivity": {"method": "Cahill and Pohl's formula, for comparison, with the speeds of sound from Voigt's averages of VASP's r²SCAN+rVV10 elastic constants. For those a learned potential proposed how the ions follow a strain.", "known_error": "For about 75 oxides and nitrides, the value at 300 K was a median 1.0 times the measured one, and 0.7 to 1.6 for eight in ten. Such cells' Young's moduli average about a fifth under the measured ones, so the speeds are probably a tenth low.", "longitudinal_and_transverse_speeds_km_per_s": [4.48, 2.26], "at_300_k_w_per_m_k": 0.77, "at_high_temperature_w_per_m_k": 0.84}, "thermodynamics": {"method": "Our harmonic sums over the same r²SCAN+rVV10 modes of our DFT code, at constant volume.", "known_error": "They weren't checked against measurements. They leave out anharmonicity, expansion, the glass transition and the configurational entropy.", "heat_capacity_j_per_g_k": {"100 K": 0.14, "150 K": 0.199, "200 K": 0.243, "250 K": 0.274, "300 K": 0.295, "400 K": 0.322, "500 K": 0.336, "600 K": 0.345}, "vibrational_entropy_at_300_k_j_per_k_and_mole_of_atoms": 23.4, "zero_point_energy_mev_per_atom": 58.4}, "vibrations": {"method": "Our sums over the same harmonic r²SCAN+rVV10 modes and Allen–Feldman diffusivities of our DFT code, with the cells pooled. A participation ratio is 1 where all atoms share a mode's energy equally.", "known_error": "They weren't checked against measurements. In four cells of various glasses, VASP's wavenumbers agreed within about 5 cm⁻¹ (root mean square). So small a cell describes the lowest band poorly, and overstates a localised mode's participation ratio.", "columns": ["per cent of the modes", "their mean diffusivity in mm²/s", "per cent of the conductivity at 300 K", "their mean participation ratio at Γ", "per cent of the infrared intensity at Γ, by the Born charges of every cell"], "by_wavenumber_per_cm": {"0 to 50": [2.7, 0.718, 7.3, 0.2, 0.3], "50 to 100": [10.8, 0.453, 18.1, 0.26, 1.5], "100 to 150": [12.1, 0.384, 16.8, 0.29, 3.0], "150 to 200": [10.2, 0.301, 10.8, 0.35, 5.7], "200 to 250": [8.6, 0.236, 6.9, 0.37, 9.0], "250 to 300": [8.0, 0.282, 7.2, 0.33, 19.7], "300 to 350": [7.7, 0.314, 7.4, 0.33, 19.3], "350 to 400": [7.2, 0.314, 6.5, 0.32, 12.1], "400 to 450": [6.6, 0.287, 5.0, 0.29, 7.5], "450 to 500": [6.2, 0.297, 4.5, 0.29, 6.4], "500 to 550": [5.9, 0.288, 3.8, 0.27, 6.5], "550 to 600": [4.8, 0.294, 2.9, 0.26, 4.3], "600 to 650": [2.9, 0.268, 1.4, 0.22, 2.0], "650 to 700": [2.5, 0.179, 0.8, 0.19, 1.1], "700 to 750": [2.7, 0.085, 0.3, 0.12, 0.9], "750 to 800": [1.0, 0.033, 0.0, 0.05, 0.4], "800 to 850": [0.1, 0.008, 0.0, 0.03, 0.1]}}, "dielectric_response": {"method": "Perturbation theory in r²SCAN+rVV10 by our DFT code, on a shifted 2×2×2 mesh, with the ions' part from the harmonic modes at Γ. One soft mode can dominate that part in a cell, so these are medians over every cell.", "known_error": "These weren't themselves checked against measurements. In 356 oxide cells both constants were a median 2% above those of a method in VASP, whose static constant erred by about 25% against measured oxides. That one was 1.6 to 1.8 times too high for five of nine films with much La or Zr, and only 0.4 to 0.6 of the four highest measured constants, those of Nb₂O₅, SrTa₂O₆, LaLuO₃ and a bismuth borate.", "electronic_dielectric_constant": 4.28, "static_dielectric_constant": 23.1, "mean_born_charges_e": {"Hf": 4.78, "La": 4.19, "O": -2.56}}, "run_times": ["r²SCAN+rVV10 relaxation, perturbation theory with a field and Allen–Feldman sums in our DFT code, 6 runs (99 to 102 atoms): 810 to 970 s each on 16 vCPUs (AMD EPYC)."]}